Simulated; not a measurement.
{"fragment": "SiH2I", "formula": "SiH2I", "covered_by": "I*, 6 in the cell, or 5.2 a nm²", "face": "NiSi(111)", "about": "Part of a network of reactions for the thermal atomic layer deposition of NiSi on itself. The slab was cut from the crystal at rev-vdW-DF2's lattice (a = 5.156, b = 3.364, c = 5.600 Å), and is 8.2 Å thick, with its lowest 57% of atoms held and Ni and Si outermost. In rev-vdW-DF2 it had the lowest surface energy, by only 1 to 3%, of 39 endings of 9 low-index faces that aren't polar, each in its smallest cell, at chemical potentials midway between those of the film's equilibria with its two neighbouring solids. In rev-vdW-DF2's tests of this slab with Cl, CO and an adatom, a finer k-mesh than the energies' moved an energy of adsorption by up to 0.01 eV (0.8%), a wider cell (where the site was the same) by 0.009 eV (0.7%), and more held layers by 0.03 eV (2.3%), where the percentages are of those energies' mean size.", "method": "Plane-wave PAW DFT in our DFT code. rev-vdW-DF2 made the structures and vibrations, from starts that learned potentials proposed, and r²SCAN+rVV10, optB88-vdW and RPBE are single points on those structures. optB88-vdW is close kin to rev-vdW-DF2, so their agreement shows little. RPBE has no dispersion, so it binds large fragments too weakly, to the slab and to each other. A star marks what is adsorbed. Energies are electronic, with no zero-point energy unless they say so. PET-MAD ran with D3 dispersion. The slab is Ni42Si48, with its lowest 51 atoms held, in a cell of 1.16 nm² by 25 Å, with a dipole correction. Its k-mesh is 2×2 shifted for structures and 3×3 shifted for energies, which are extrapolated from a Gaussian smearing of 0.2 eV. Each energy had a search for lower electronic states. rev-vdW-DF2's also tested for a magnet, and the other methods have spin only where it found one. In a bond or a structure the slab's atoms are marked (s) and the layer's (l), and z is from the slab's highest atom under the layer alone. Atoms count as bonded within 1.22 times the sum of their covalent radii plus 0.1 Å, and hollows of different stacking aren't told apart. Wavenumbers are with the slab held still, so by the reduced mass the stretch of a bond to one of its atoms is too low, by up to about half where that atom is much the lighter. The layer is held still too, so the stretch of a heavy atom's bond to one of its light atoms can be several times too low. The layer's copies are spectators, and whatever the equation names is added to them. Every structure has that same count, which stay whole on the slab but are arranged anew, and its energy is taken against the layer alone, as its own search arranged it, which needn't be the lowest way. What is added can squeeze the spectators into the rest of a small cell, which can cost more than on a wide face at this coverage. Only a metal atom that is added, bare or in a complex, may bond to spectators, and not if one of its ligands is their like. Any other bond to one counts as another species, and so as another step. Whether such a layer would form, or last at a process's temperature, isn't tested here.", "the_layer_alone_in_rev-vdW-DF2": {"copies_by_their_bonds": {"I to 1 Si": 4, "I to 1 Ni and 1 Si": 2}}, "known_errors": ["Against 9 binding energies of H, O and small molecules on Ru, Rh and Ir, derived from measurements, the mean absolute error was 0.33 eV (29% of the mean size) in rev-vdW-DF2, 0.49 (43%) in r²SCAN+rVV10, 0.33 (29%) in optB88-vdW and 0.29 (25%) in RPBE. In rev-vdW-DF2, all of them were too strong. RPBE's error is mostly that of NH₃ and two alkanes, which it binds too weakly or not at all. In rev-vdW-DF2, 7 differences between them of over 0.2 eV (0.61 on average) were 25% off, and 100% had the right sign. So rev-vdW-DF2 missed our pass mark (0.2 eV and 25%, with differences under 50% off and 85% right in sign). Trends between faces are barely tested. No measured case had a halogen, a precursor or a large ligand, or was on Mo or a compound.", "That check is of clean faces. Among spectators only two values were checked, water's binding among O on Ru and CO's barrier to burning among O on Rh (with 0.44 of a layer, against the measured 0.5), and the mean absolute error was 0.18 eV (20% of the mean size) in rev-vdW-DF2, 0.33 (37%) in r²SCAN+rVV10, 0.18 (21%) in optB88-vdW and 0.27 (30%) in RPBE. These are too few for a pass.", "A lower arrangement may exist. A fragment that is no step's reactant has seldom had such a start.", "Of 161 random states and tops on covered faces, a search twice as long from another seed found one lower by over 0.1 eV for 29 (18%), by 1.12 eV at most, and only a higher one for 25. It found one for 1 of the 2 that had none.", "In 14 random cases with no spin in the narrower cells, VASP's r²SCAN+rVV10 gave the saddles' heights over their two ends within 0.008 eV of this program's on average (1.0% of their mean size), and 0.04 eV at worst."], "search": "The learned potential PET-MAD relaxed 62 starts, and then 32 changes to the lowest. Some were set aside, as it bonded to a spectator (13 starts); a spectator rose out of contact with the slab (4 starts). Another learned potential relaxed the lowest again. DFT relaxed 5 of the proposed structures.", "reaction": "SiH4(g) + HI(g) → SiH2I* + 1.5 H2(g)", "its_energy_eV": {"covered": {"rev-vdW-DF2": -0.8, "r²SCAN+rVV10": -0.89, "optB88-vdW": -0.78, "RPBE": 0.48, "range": "1.37 eV, 186% of their mean size (0.11 eV without RPBE)", "signs": "differ, but only by RPBE's"}, "clean": {"rev-vdW-DF2": -1.83, "r²SCAN+rVV10": -1.95, "optB88-vdW": -1.88, "RPBE": -1.16}}, "rise_from_the_clean_face_eV": {"rev-vdW-DF2": 1.03, "r²SCAN+rVV10": 1.07, "optB88-vdW": 1.11, "RPBE": 1.64, "range": "0.61 eV, 50% of their mean size (0.08 eV without RPBE)", "signs": "agree"}, "in_rev-vdW-DF2": {"bonded": "Si to 1 Si", "bonded_on_the_clean_face": "Si to 1 Si", "bonds_to_the_slab_Å": {"Si1–Si(s)": [2.39]}, "own_bonds_Å": {"Si1–H2": 1.49, "Si1–H3": 1.49, "Si1–I4": 2.49}, "bader_charge_e": -0.07, "bader_charges_e": {"Si1": 1.71, "H2": -0.64, "H3": -0.64, "I4": -0.49}, "work_function_eV": {"the_layer_alone": 4.92, "with_it": 4.85}, "wavenumbers_cm-1": "37 50 80 142 265 334 429 622 700 877 2142 2166", "to_the_nearest_spectators_Å": ["H2–I(l) 2.78", "Si1–I(l) 3.48", "Si1–I(l) 3.67"], "structure_Å": "Si1 0.00 0.00 2.39; H2 0.21 1.46 2.60; H3 -0.95 -0.49 3.42; I4 2.20 -1.00 2.99; Si(s) -0.25 -0.48 0.06; I(l) -1.35 3.65 1.88; I(l) -0.78 -3.38 2.12; I(l) -3.61 -0.44 1.93"}, "doubts": ["Some of these results are doubtful; see the notes after them."], "notes_on_the_results": {"doubts": ["In rev-vdW-DF2 1 of 5 starts of SiH2I* didn't stay as they were. The lowest of those bonded to a spectator, or changed or pushed off one, 0.38 eV below the given state, which may be short-lived."]}, "run_times": ["a search for a fragment's layers with the learned potential PET-MAD (102 atoms): 2,554 s on 16 vCPUs (AMD EPYC).", "anneals by molecular dynamics, and relaxations with a learned potential, and not DFT (96 atoms): 101 s on one shared H100.", "relaxations with a learned potential, and not DFT, 2 runs (96 to 100 atoms): 1 to 2 s each on one shared H100.", "rev-vdW-DF2 relaxation of a slab in our DFT code, 10 runs (96 to 100 atoms): 73 to 215 s each on 16 vCPUs (AMD EPYC, Intel Xeon).", "rev-vdW-DF2 single point on a slab in our DFT code, with a search for lower electronic states, 4 runs (96 to 100 atoms): 45 to 524 s each on 16 vCPUs (AMD EPYC, Intel Xeon).", "a search for a fragment's poses with the learned potential PET-MAD (94 atoms): 169 s on 16 vCPUs (AMD EPYC).", "a search for a fragment's poses among spectators with the learned potential PET-MAD (100 atoms): 473 s on 16 vCPUs (Intel Xeon).", "r²SCAN+rVV10 single point on a slab in our DFT code, with a search for lower electronic states, 2 runs (96 to 100 atoms): 209 to 338 s each on 16 vCPUs (AMD EPYC, Intel Xeon).", "optB88-vdW single point on a slab in our DFT code, with a search for lower electronic states, 2 runs (96 to 100 atoms): 77 to 98 s each on 16 vCPUs (AMD EPYC).", "RPBE single point on a slab in our DFT code, with a search for lower electronic states, 2 runs (96 to 100 atoms): 62 to 168 s each on 16 vCPUs (AMD EPYC, Intel Xeon).", "rev-vdW-DF2 force constants of an adsorbate by finite differences in our DFT code (100 atoms): 932 s on 16 vCPUs (Intel Xeon)."]}